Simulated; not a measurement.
{"formula": "Ta3B2", "space_group": "P4/mbm", "property": "Seebeck coefficient against doping and temperature", "of": {"carriers": "holes"}, "method": {"name": "Boltzmann equation at a constant relaxation time, on HSE06's bands with spin–orbit coupling, as our own script fitted them to its levels and r²SCAN's", "program": "The DFT code and BoltzTraP2 26.3.1", "known_error": "In our tests on five undoped semimetals at 300 K, it had the wrong sign in two, and missed the measured coefficients by 8 to 79 μV/K, while it gave another, Fe₂VAl, a false gap of about 1 eV. In later tests with the DFT code on ScAs and WSi₂, whose bands overlap by over 1 eV, it had the right signs, and missed their small coefficients by up to 7 μV/K. Our only test on a doped crystal whose bands overlap by over 0.1 eV in r²SCAN was Cu₃SbSe₄, which is really a semiconductor, and there it missed measured coefficients by up to 370 μV/K."}, "notes": ["Each mass is that of one parabolic band with as many holes and the same conductivity or Seebeck coefficient. Those are of the holes alone, and count the undoped crystal's own among them. The Seebeck mass is null where no such band was found.", "The values without an axis are for grains of all orientations side by side.", "While one sign of carrier conducts, the coefficient depends on how the relaxation time changes with energy, and not on its length. The second set of values has scattering in proportion to the density of states, which in doped crystals missed measurements by more, nearly always falling short, and sometimes had the wrong sign. Among undoped semimetals it had the measured sign in CoSi, NbP, NbAs, TaAs and ScAs, but on r²SCAN's bands not in Fe₂VAl.", "Doping only moves the Fermi level in the static crystal's bands, which is crude at 10²¹ per cm³. Phonon drag and polarons are left out, and whether the crystal can be so doped or so heated isn't calculated."], "caution": "Some of these results are doubtful; see the notes after them.", "structure": {"cell": {"a": 6.183, "c": 3.286}, "sites": [["Ta", "2a", 0, 0, 0], ["Ta", "4h", 0.177, 0.677, 0.5], ["B", "4g", 0.3915, 0.8915, 0]], "relaxed_in": "r²SCAN", "starting_structure": "a calculated one from the Materials Project"}, "values": {"seebeck_coefficient_microvolt_per_K": null}, "ground_state": {"method": "r²SCAN", "program": "dft", "energy_above_hull_meV_per_atom": 0, "magnetic_order": "none"}, "notes_on_the_results": {"notes": ["The interpolation misses further points by about 14 meV, which is more than our check allows. So the figures are only a guide, and aren't counted as this crystal's values.", "The bands are r²SCAN's, corrected by a fit to HSE06's own levels at 53 k-points. Near the edges the fit misses a point that is left out of it by about 3 meV, on average.", "The bands have an overlap of 3.08 eV, against an overlap of 2.65 eV in r²SCAN with spin–orbit coupling. A narrow gap or an overlap can change much with the method, and these results with it. HSE06 was made self-consistent on a thin k-mesh, which can widen a narrow gap by about 0.05 eV.", "Within 0.3 eV of their top, the valence bands have maxima at a point near k = (0, 0, 0.16) (2 valleys) and at a point near k = (0.5, 0, 0.05) (4 valleys, 0.20 eV lower). Here k is in the reciprocal axes of the conventional cell. Valleys with a barrier of under 15 meV between them count as one.", "BoltzTraP2 interpolated the bands from 733 k-points that symmetry leaves distinct, and misses further points in and around the overlap by about 14 meV.", "If the real crystal has a gap, even HSE06 may leave it too narrow or closed, since the structure was relaxed without one, which can move the bonds that set it.", "The undoped crystal's own electrons and holes change the coefficient by 10 μV/K or more up to 10²¹ per cm³ at 300 K, up to 10²¹ at 600 K and up to 10²¹ at 900 K, and the second set's often at heavier doping and lower temperature too. Those values hang on the overlap, and on giving electrons and holes the same relaxation time.", "The undoped values hang on the overlap, and the coefficient above all on the assumption that electrons and holes have the same relaxation time. At 300, 600 and 900 K the two sets disagree even in its sign, so the bands alone don't settle it.", "The highest power factor is sought among the dopings of 10¹⁷ to 10²¹ per cm³ that give the coefficient the carriers' own sign, and leave the Fermi level within 0.5 eV of the overlap. At 300, 600 and 900 K it is still rising at one of those limits. At 300, 600 and 900 K its coefficient is under 100 μV/K in size, so the carriers' own conduction of heat would leave a poor thermoelectric."]}, "run_times": {"this_property": ["r²SCAN+SOC single point with band energies, 10 runs (10 atoms, 400 k-points): from 9 s (bands at 33 k-points) to 21 s (bands at 122 k-points) on 16 vCPUs (AMD EPYC), summing to 2.8 min.", "Gaussian-process model of a hybrid's correction to the bands, 4 runs: 1 to 2 s each on 4 vCPUs, summing to 5 s.", "HSE06+SOC single point with band energies, 3 runs (10 atoms, 45 k-points, light settings): from 3.5 min (bands at 13 k-points) to 6.1 min (bands at 18 k-points) on 16 vCPUs (AMD EPYC), summing to 14 min.", "BoltzTraP2, band interpolation and Boltzmann transport (10 atoms, 19 bands, 733 irreducible k-points): 25 s on 4 vCPUs (Intel Xeon).", "BoltzTraP2, band interpolation and search for valleys (10 atoms, 19 bands, 733 irreducible k-points): 17 s on 4 vCPUs (Intel Xeon).", "Together these used 4.4 vCPU-hours."]}}